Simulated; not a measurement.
{"molecule": "MnBr(CO)", "what": "The cross section and rate for the ionisation of bromo(carbonyl)manganese by electrons, with its polarisability, in the gas", "formula": "CBrMnO", "ligands": {"CO": "carbonyl"}, "about": "Each species is calculated as one molecule in vacuum, in its lowest form found. Molecules are chosen to fill series, and some have never been made.", "series": ["The ions of MBr(CO), in the gas", "The ions of Mn(CO)X, in the gas", "The ions of MnBr(CO)ₙ, in the gas"], "method": {"structure": "The lowest form found of the neutral, a quintet, from starts that the learned potential OrbMol-v2 proposed. It was relaxed in ωB97X-D3(BJ), in PySCF.", "cross_section": "The binary-encounter-Bethe (BEB) model of Kim and Rudd (Phys. Rev. A 50, 3954), a formula with no fitted constant, on the binding and kinetic energies of Hartree–Fock orbitals from PySCF 2.15.1. Those are in def2-TZVP. The level with the largest share (78%) of the orbital that ωB97X-D3(BJ)'s ion lacks is moved to ωB97M-V's vertical ionisation energy, as is any that lies above that, and the others keep Hartree–Fock's energies, which are often too deep. The rates depend strongly on those levels, so they're rougher than the peak. It's the total over all the ions that a collision gives, but leaves out excitation followed by autoionisation. Orbitals of like energies are listed together. Atoms beyond Ne have that basis uncontracted, and SBKJC core potentials, after Huo and Kim (Chem. Phys. Lett. 319, 576). Ionisation from those cores is left out.", "on_G₀W₀'s_levels": "The same sum, on ωB97X-D3(BJ)'s orbitals in that basis, with their binding energies from PySCF's G₀W₀ (density-fitted, by analytic continuation), and with no level moved. Each estimates a band of the photoelectron spectrum, without spin–orbit coupling, though beyond about 20 eV a real band often breaks up into satellites. Levels that DFT puts deeper than 40 eV only keep DFT's energies, and are marked so. A level's make-up is Löwdin's, in the free atoms' orbitals. Each spin has levels of its own, which only roughly stand for the ion's multiplets.", "dipole_and_polarisability": "ωB97M-V without its VV10 term, in PySCF, with all electrons in x2c-TZVPPall and diffuse functions. The polarisability is the electronic part alone, from the dipole in small static fields."}, "checks_against_measurements": ["On 1 measured peak cross section of a transition metal's compound, BEB on Hartree–Fock's levels is off by 0.30 Å² (2.0%), but that is too few to judge. BEB on G₀W₀'s levels is off by 9.7%.", "The rates, and the cross sections away from the peak, aren't checked.", "On 23 measured first photoelectron bands of transition metals' compounds (mostly closed shells), G₀W₀ is off by a mean of 0.25 eV (2.6%) and at most 0.7 eV, which passes the limit of 5% that was set beforehand. Their deeper levels aren't checked.", "On 16 measured polarisabilities (of hydrides, halides, three metallocenes and OsO4), ωB97M-V is off by a mean of 0.31 Å³ (3.6%), which passes the limit of 6% that was set beforehand, as do its trends. It had no case like this one, so this counts as unchecked."], "doubts": ["Some of these results are doubtful; see the notes after them."], "vertical_ionisation_energy_eV": {"ωB97M-V": 7.64, "PBE0-D3(BJ)": 7.69, "r²SCAN-D4": 7.75, "B2GP-PLYP-D3(BJ)": 7.3, "CCSD(T)": 7.39}, "Hartree–Fock_orbitals_[binding_eV,kinetic_eV,electrons]": [[7.7, 43.7, 1, "moved to the ionisation energy"], [11.1, 21.3, 2], [11.2, 17.4, 2], [12.1, 23.8, 1], [12.4, 20.7, 1], [14.6, 76.9, 1], [14.9, 54.3, 1], [15.7, 56.8, 1], [15.8, 49.9, 1], [17.3, 50.5, 1], [18.1, 55.3, 1], [18.4, 169.5, 4], [18.7, 113.5, 1], [20.6, 75.9, 1], [21.6, 63.6, 1], [27.3, 14.3, 2], [39.5, 77.2, 2], [62.0, 92.0, 3], [76.2, 94.6, 3], [101.0, 50.3, 1], [112.8, 51.2, 1], [307.6, 436.0, 2], [560.7, 794.4, 2]], "BEB_cross_section_Å²": {"8 eV": 0.0348, "10 eV": 0.243, "12 eV": 0.65, "15 eV": 1.93, "20 eV": 4.02, "30 eV": 6.93, "50 eV": 9.23, "70 eV": 9.71, "100 eV": 9.49, "200 eV": 7.73, "500 eV": 4.71, "1000 eV": 2.91}, "its_peak": {"eV": 74, "Å²": 9.72}, "BEB_rate_coefficient_for_Maxwellian_electrons_m³_per_s": {"kT = 2 eV": {"value": 4.1e-16, "with_the_methods'_highest_and_lowest_ionisation_energies": [3.9e-16, 4.7e-16]}, "kT = 3 eV": {"value": 2.7e-15, "with_the_methods'_highest_and_lowest_ionisation_energies": [2.6e-15, 2.9e-15]}, "kT = 5 eV": {"value": 1.5e-14, "with_the_methods'_highest_and_lowest_ionisation_energies": [1.5e-14, 1.6e-14]}, "kT = 10 eV": {"value": 7.2e-14, "with_the_methods'_highest_and_lowest_ionisation_energies": [7.2e-14, 7.4e-14]}}, "on_G₀W₀'s_levels": {"G₀W₀_levels_[binding_eV,kinetic_eV,electrons,make-up]": [[7.4, 78.6, 1, "42% Mn 3d, 30% C 2p"], [9.8, 45.3, 1, "84% Br 4p"], [10.0, 35.8, 1, "90% Br 4p"], [10.3, 18.6, 1, "96% Br 4p"], [10.3, 22.4, 1, "91% Br 4p"], [10.4, 74.7, 1, "40% Br 4p, 34% Mn 3d"], [11.3, 22.2, 1, "88% Br 4p"], [11.5, 133.6, 1, "81% Mn 3d"], [11.6, 77.3, 1, "45% Br 4p, 36% Mn 3d"], [12.1, 168.7, 2, "99% Mn 3d"], [12.2, 144.1, 1, "86% Mn 3d"], [15.7, 54.8, 1, "65% O 2p, 30% C 2p"], [16.0, 51.3, 1, "27% C 2p, 26% O 2p"], [16.0, 64.5, 1, "25% O 2p, 23% C 2p"], [16.2, 54.4, 3, "66% O 2p, 30% C 2p"], [19.3, 67.6, 2, "47% O 2p, 24% C 2s"], [22.9, 14.2, 2, "94% Br 4s"], [34.9, 78.6, 2, "58% O 2s"], [55.9, 91.9, 3, "100% Mn 3p", "DFT's"], [61.6, 93.7, 3, "100% Mn 3p", "DFT's"], [88.7, 50.1, 1, "98% Mn 3s", "DFT's"], [94.0, 50.8, 1, "99% Mn 3s", "DFT's"], [282.9, 435.4, 2, "100% C 1s", "DFT's"], [525.4, 793.7, 2, "100% O 1s", "DFT's"]], "BEB_cross_section_Å²": {"8 eV": 0.0404, "10 eV": 0.194, "12 eV": 0.942, "15 eV": 2.41, "20 eV": 4.69, "30 eV": 7.88, "50 eV": 10.4, "70 eV": 11.1, "100 eV": 10.9, "200 eV": 9.02, "500 eV": 5.55, "1000 eV": 3.44}, "its_peak": {"eV": 78, "Å²": 11.1}, "BEB_rate_coefficient_for_Maxwellian_electrons_m³_per_s": {"kT = 2 eV": 4.9e-16, "kT = 3 eV": 3.3e-15, "kT = 5 eV": 1.8e-14, "kT = 10 eV": 8.3e-14}, "agreement": "Its first level, at 7.40 eV, is 3% below ωB97M-V's vertical ionisation energy. Its peak is 14% above that on Hartree–Fock's levels, and its rate at kT = 3 eV is 21% above theirs."}, "in_ωB97M-V": {"dipole_moment_D": 2.35, "mean_polarisability_Å³": "It has no value, since the dipole didn't change linearly with the field."}, "atoms_in_ωB97X-D3(BJ)_Å": "Mn 0.000 0.000 0.000; Br -1.437 -1.731 -0.620; C 1.179 1.438 0.511; O 1.881 2.292 0.817", "notes_on_the_results": {"doubts": ["In the reference determinant of CCSD(T), MnBr(CO) is a mixture of spins (⟨S²⟩ is 6.61, against 6.00 for a pure quintet), which makes CCSD(T) and B2GP-PLYP-D3(BJ) less sure."]}, "run_times": ["ωB97X-D3(BJ) relaxations of a neutral species, with its vibrations, and its single points in four functionals and with spin–orbit coupling, and its ions at that structure, its Hartree–Fock orbitals and its dipole in small fields, in PySCF (4 atoms): 1,386 s on 4 vCPUs (AMD EPYC).", "ωB97X-D3(BJ) single points of a neutral and its cation, with the neutral's Hartree–Fock orbitals and G0W0 levels, in PySCF (4 atoms): 92 s on 4 vCPUs (AMD EPYC)."]}